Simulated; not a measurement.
{"formula": "C6H6N4O8", "space_group": "P-1", "property": "orbital make-up of the electronic states", "method": {"name": "r²SCAN+rVV10, with Löwdin's projections of the states", "program": "our DFT code", "known_error": "In our tests on 61 crystals, our DFT code and VASP agreed within 0.05 eV on a centre and 1 point on a share nine times in ten, but another choice of orbitals often changes a share by 10 to 60% of itself, and typically moves a centre by 0.1 eV, or by 0.3 for an early metal's d and 0.7 for a metal's p."}, "notes": ["Our DFT code projects the states on free atoms' orbitals, made orthogonal by Löwdin's method, and our own script averages over energy, so counts and shares are approximate.", "A shell's centre is the mean energy of the middle 80% of its filled states, over all its element's atoms, and its marks are the means around their 10% and 90% points. Its count includes its share of the bonds, so a formally empty shell has one too.", "What a shell has below the lowest energy that is counted, as in the 2s bands of N, O and F, is left out, so its count can be short.", "Energies are from the valence-band top, and states are counted down to −12 eV. A shell may have gaps between its marks, so its centre is a mean and needn't be a level. Weight in a distant band can pull a mark far out, and the centre too.", "The shares of the highest filled and the lowest empty state are means over any states that are degenerate with them. Those within 0.3 eV can differ, since a flatter band nearby can outweigh that state.", "The rest of the states lies in shells that aren't named, such as most elements' outer s, or in no orbital, as between the atoms.", "The remaining notes are on the crystal's structure and ground state.", "In a crystal of molecules, the gap in r²SCAN+rVV10 was typically 35 to 45% narrower than by G₀W₀ in our tests."], "structure": {"cell": {"a": 6.715, "b": 7.595, "c": 8.58, "alpha": 81.52, "beta": 75.09, "gamma": 79.06}, "sites": [["C", "2i", 0.0466, 0.2728, 0.3494], ["C", "2i", 0.078, 0.54, 0.6991], ["C", "2i", 0.1634, 0.8785, 0.7687], ["C", "2i", 0.268, 0.6776, 0.4752], ["C", "2i", 0.2876, 0.6932, 0.8179], ["C", "2i", 0.4028, 0.7759, 0.5513], ["H", "2i", -0.0149, 0.432, 0.7279], ["H", "2i", 0.1476, 0.977, 0.852], ["H", "2i", 0.2076, 0.2788, 0.3464], ["H", "2i", 0.3394, 0.6907, 0.9279], ["H", "2i", 0.3406, 0.6615, 0.3481], ["H", "2i", 0.4589, 0.1904, 0.5378], ["O", "2i", 0.0629, 0.7725, 0.4886], ["O", "2i", 0.182, 0.8884, 0.1346], ["O", "2i", 0.1991, 0.2514, 0.8766], ["O", "2i", 0.2391, 0.5055, 0.5588], ["O", "2i", 0.2856, 0.9347, 0.6151], ["O", "2i", 0.325, 0.3944, 0.021], ["O", "2i", 0.364, 0.0143, 0.2493], ["O", "2i", 0.463, 0.6679, 0.6862], ["N", "2i", 0.0406, 0.1463, 0.2413], ["N", "2i", 0.1594, 0.553, 0.8376], ["N", "2i", 0.2056, 0.0065, 0.208], ["N", "2i", 0.2362, 0.3874, 0.9151]], "relaxed_in": "r²SCAN+rVV10", "starting_structure": "a measured one from the Crystallography Open Database"}, "values": {"filled_shells": {"C 2p": {"electrons_per_atom": 2.3, "centre_eV": -6.16, "lower_mark_eV": -9.6, "upper_mark_eV": -2.6}, "H 1s": {"electrons_per_atom": 0.7, "centre_eV": -5.75, "lower_mark_eV": -9.9, "upper_mark_eV": -2.5}, "O 2p": {"electrons_per_atom": 4.4, "centre_eV": -3.58, "lower_mark_eV": -8.5, "upper_mark_eV": -0.8}, "N 2p": {"electrons_per_atom": 2.4, "centre_eV": -5.86, "lower_mark_eV": -9.7, "upper_mark_eV": -1.0}}, "shares_within_0.3_eV_of_the_valence_band_top_percent": {"O 2p": 61, "C 2p": 17, "N 2p": 14, "H 1s": 5, "the rest": 4}, "shares_within_0.3_eV_of_the_conduction_band_bottom_percent": {"O 2p": 50, "N 2p": 43, "C 2p": 2, "the rest": 4}, "shares_of_the_highest_filled_state_percent": {"O 2p": 59, "C 2p": 18, "N 2p": 14, "H 1s": 5, "the rest": 3}, "shares_of_the_lowest_empty_state_percent": {"O 2p": 49, "N 2p": 43, "C 2p": 3, "the rest": 5}}, "ground_state": {"method": "r²SCAN+rVV10", "program": "our DFT code", "energy_above_hull_meV_per_atom": 562, "magnetic_order": "none"}, "run_times": {"this_property": ["Our DFT code, r²SCAN+rVV10 single point with density of states (48 atoms, 48 k-points, 504-point k-mesh for the density of states): 1.7 min on 16 vCPUs (AMD EPYC)."]}}